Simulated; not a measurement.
{"material": "amorphous Ge₂₉Sb₂₇S₂₈Se₁₆", "family": "selector and phase-change alloys", "design": {"base": "Ge", "second": "Se", "second_percent": 16, "third": "Sb", "third_percent": 27, "fourth": "S", "fourth_percent": 28}, "nominal_atomic_percent": {"Ge": 29.0, "S": 28.0, "Sb": 27.0, "Se": 16.0}, "method": "One cell of this glass, which learned potentials quenched from the melt and DFT then relaxed. One cell's values scatter about the glass's. The melts were cooled under a load, which was chosen to bring six trial glasses near their measured densities. So fast a quench leaves more disorder than a real glass has, and the composition may really crystallise or unmix. VASP then calculated the cells in r²SCAN+rVV10 at one k-point, without spin. A cell counts as relaxed if no force is over 0.15 eV/Å. A learned potential proposes how the ions follow a strain or a field, and directions in which it slides are pinned. That can leave one cell's modulus a fifth too high. The moduli are Voigt's averages, an upper bound. Neighbours are counted within 0.4 Å of the sum of their covalent radii but not across four-membered rings, and their means are over the atoms. The mean bond length averages each kind of bond's median. The formation energy is from the elements' crystals and molecules, whose runs had their own cutoff and k-meshes, with no correction. The electrons' responses are plain r²SCAN's. The spectrum is of independent electrons on a finer mesh, with the empty bands raised by HSE06's shift. Tauc's line is fitted where α is 100,000 to 400,000 per cm. The index is at 1550 nm, from that spectrum alone. The index leaves out the defects' absorption, below the Tauc gap or under 0.25 eV in r²SCAN. A nearly gapless cell's index can be a fifth from the others'.", "check_against_measurements": {"summary": "Against measurements on chalcogenide films and glasses, this method's mean error, and its root-mean-square error in a change, were: density 3% low and 4% (32 cases, and 1 with no value); Young's modulus 14% low and 20% (32 cases); index 7% high and 11% (18 cases); dielectric constant κ 4% high and 24% (8 cases, and 2 with no value); Tauc gap 22% low and 29% (27 cases). Over amorphous materials of all sorts, they were 1% high and 2% for 50 bond lengths, and 1% high and 13% for 53 coordination numbers. Between like materials the Tauc gap did no better than predicting no change. There were too few cases to judge dielectric constant κ. No formation energy or thermal conductivity was compared.", "properties": {"density": {"bar": "met", "least_change_taken_as_resolved": "10%"}, "Young's modulus": {"bar": "missed, with an error in a change of 20%, against a bar of 13% and 44% for predicting no change", "least_change_taken_as_resolved": "22%"}, "refractive index": {"bar": "missed, with an error in a change of 11%, against a bar of 3.5% and 22% for predicting no change", "least_change_taken_as_resolved": "13%"}, "mean bond length": {"bar": "missed, with an error in a change of 2.7% among films, against a bar of 2% and 22% for predicting no change", "least_change_taken_as_resolved": "4%"}, "mean coordination number": {"bar": "missed, with an error in a change of 13% (15% among films), against a bar of 10% and 69% for predicting no change", "least_change_taken_as_resolved": "17%"}}, "failed": {"Tauc gap, between like materials": "an error in a change of 29%, against a bar of 9% and 24% for predicting no change"}}, "doubts": ["Its gap in r²SCAN is under 0.25 eV on the spectrum's finer mesh, and defect levels often inflate such a cell's ε∞, which here is 13.2."], "atoms_in_the_cell": {"Ge": 30, "S": 29, "Sb": 28, "Se": 16}, "density_g_per_cm3": 4.616, "youngs_modulus_gpa": 27.582, "mean_coordination": 2.874, "mean_bond_length_angstrom": 2.517, "formation_energy_ev_per_atom": -0.097, "static_dielectric_constant": 25.548, "refractive_index": 3.95, "tauc_gap_ev": 0.575, "bulk_modulus_gpa": 21.353, "shear_modulus_gpa": 10.735, "electronic_dielectric_constant": 13.214, "hse06_gap_between_levels_at_gamma_ev": 0.648, "failures": [], "structure_from_the_learned_potential": {"cubic_cell_side_angstrom": 14.077, "positions_angstrom": {"Ge": [[0.345, 7.233, 11.677], [7.049, 12.014, 4.458], [2.372, 11.527, 13.804], [8.491, 10.771, 12.776], [11.411, 11.308, 9.079], [9.626, 10.225, 2.75], [3.657, 2.517, 6.008], [3.15, 2.284, 8.429], [10.321, 4.092, 7.918], [1.51, 2.186, 4.688], [0.734, 5.891, 5.028], [7.174, 7.995, 1.792], [6.961, 5.722, 0.896], [3.813, 9.093, 2.123], [8.35, 3.108, 2.757], [11.264, 1.728, 1.167], [10.273, 0.72, 9.044], [5.718, 1.726, 4.748], [14.023, 0.78, 13.107], [7.792, 12.302, 9.909], [12.985, 4.344, 5.69], [5.962, 3.167, 13.269], [5.768, 9.545, 9.673], [2.278, 5.546, 6.988], [11.235, 10.083, 5.771], [13.76, 7.965, 3.942], [4.619, 3.569, 10.051], [7.921, 5.019, 10.005], [3.33, 0.431, 11.986], [4.813, 4.981, 2.03]], "S": [[11.978, 7.949, 5.284], [12.632, 0.845, 11.367], [7.274, 10.752, 8.385], [1.651, 0.276, 3.516], [4.848, 11.728, 4.219], [3.512, 8.405, 4.277], [1.723, 1.94, 12.323], [2.834, 13.036, 10.457], [7.944, 0.328, 9.321], [13.439, 2.238, 0.672], [13.731, 8.385, 9.844], [10.078, 2.049, 7.092], [4.087, 4.717, 5.904], [4.031, 3.689, 0.198], [7.167, 7.713, 3.99], [11.152, 13.667, 0.427], [10.968, 13.005, 7.708], [11.423, 4.599, 4.077], [2.482, 10.896, 1.874], [6.843, 3.638, 4.335], [1.201, 9.49, 7.047], [11.036, 9.442, 7.975], [2.729, 10.084, 12.184], [5.831, 9.767, 1.322], [10.006, 13.301, 3.957], [8.897, 5.092, 1.835], [9.935, 4.007, 10.138], [12.364, 4.932, 7.763], [9.823, 11.697, 10.78]], "Sb": [[1.982, 4.352, 3.161], [2.66, 5.939, 11.205], [12.378, 12.846, 3.301], [8.484, 7.213, 8.62], [5.046, 9.734, 5.771], [10.69, 2.253, 3.842], [3.222, 6.899, 0.788], [5.707, 7.459, 7.839], [3.01, 7.387, 8.781], [11.015, 5.897, 13.083], [0.775, 5.069, 0.606], [8.396, 12.523, 2.2], [11.896, 10.189, 12.789], [8.385, 9.613, 5.099], [2.792, 1.475, 1.693], [4.313, 7.98, 12.408], [1.492, 0.212, 8.755], [1.154, 10.255, 4.737], [7.226, 0.021, 6.187], [10.584, 8.046, 11.22], [10.364, 0.422, 12.199], [3.249, 10.636, 7.874], [7.443, 1.527, 0.756], [0.042, 8.729, 13.872], [6.578, 5.575, 12.281], [2.993, 13.144, 6.508], [12.716, 6.836, 1.399], [13.648, 10.75, 10.558]], "Se": [[0.19, 12.578, 13.917], [8.917, 5.547, 6.689], [3.983, 13.326, 13.941], [13.495, 1.97, 5.794], [9.793, 2.707, 13.509], [6.526, 12.035, 11.863], [9.337, 8.613, 1.058], [11.976, 10.48, 2.372], [1.338, 3.876, 8.399], [5.393, 1.553, 11.465], [6.585, 3.561, 8.679], [13.214, 11.829, 5.614], [5.233, 0.811, 2.525], [8.007, 8.585, 11.715], [13.062, 5.244, 11.661], [5.2, 13.737, 7.773]]}}, "structure_relaxed_by_dft": {"cubic_cell_side_angstrom": 14.093, "positions_angstrom": {"Ge": [[0.451, 7.102, 11.725], [7.098, 12.07, 4.513], [2.288, 11.53, 13.822], [8.587, 10.763, 12.746], [11.567, 11.413, 9.167], [9.502, 10.207, 2.699], [3.665, 2.555, 5.99], [3.118, 2.255, 8.391], [10.348, 4.152, 7.881], [1.594, 2.144, 4.604], [0.784, 5.99, 5.016], [7.073, 7.884, 1.939], [6.806, 5.553, 1.161], [3.763, 9.108, 2.069], [8.348, 3.058, 2.807], [11.222, 1.717, 1.179], [10.359, 0.801, 9.108], [5.683, 1.718, 4.729], [13.968, 0.757, 13.11], [7.908, 12.455, 9.979], [13.068, 4.363, 5.636], [5.974, 3.333, 13.387], [6.001, 9.71, 9.817], [2.281, 5.548, 7.009], [11.267, 10.072, 5.799], [13.759, 8.057, 3.844], [4.601, 3.527, 9.967], [7.814, 5.137, 9.87], [3.329, 0.484, 11.951], [4.371, 5.029, 2.087]], "S": [[12.238, 8.018, 5.523], [12.564, 0.883, 11.38], [7.429, 10.933, 8.425], [1.744, 0.193, 3.491], [4.886, 11.796, 4.245], [3.517, 8.42, 4.245], [1.665, 1.93, 12.33], [2.941, 13.063, 10.426], [8.012, 0.461, 9.358], [13.428, 2.18, 0.755], [13.742, 8.279, 9.919], [10.263, 2.055, 7.147], [4.103, 4.758, 5.896], [3.932, 3.646, 0.19], [7.192, 7.659, 4.136], [11.105, 13.684, 0.39], [11.181, 13.149, 7.822], [11.452, 4.529, 4.045], [2.497, 10.976, 1.905], [6.799, 3.622, 4.324], [1.253, 9.511, 7.115], [11.046, 9.58, 8.075], [2.631, 10.085, 12.3], [5.828, 9.701, 1.381], [10.104, 13.18, 4.105], [8.873, 5.088, 2.0], [9.875, 4.164, 10.076], [12.389, 4.998, 7.697], [9.963, 11.902, 10.882]], "Sb": [[1.753, 4.36, 3.055], [2.714, 5.52, 11.169], [12.406, 12.739, 3.274], [8.461, 7.232, 8.33], [5.099, 9.755, 5.743], [10.709, 2.194, 3.863], [2.992, 6.946, 0.667], [5.664, 7.674, 7.944], [3.03, 7.278, 8.939], [10.902, 6.054, 12.96], [0.444, 4.932, 0.463], [8.488, 12.667, 2.283], [11.948, 10.138, 12.731], [8.394, 9.642, 5.159], [2.807, 1.355, 1.566], [4.496, 7.467, 12.362], [1.507, 0.155, 8.747], [1.21, 10.249, 4.791], [7.237, 0.088, 6.2], [10.764, 8.119, 10.975], [10.264, 0.522, 12.22], [3.301, 10.651, 7.883], [7.42, 1.556, 0.759], [14.07, 8.601, 13.937], [6.913, 5.691, 12.449], [3.023, 13.124, 6.482], [12.45, 6.727, 1.338], [13.81, 10.696, 10.59]], "Se": [[0.122, 12.622, 14.014], [8.894, 5.424, 6.524], [3.92, 13.381, 13.943], [13.596, 1.965, 5.71], [9.825, 2.83, 13.587], [6.661, 12.203, 11.956], [9.207, 8.503, 1.057], [11.888, 10.372, 2.361], [1.279, 3.832, 8.367], [5.389, 1.646, 11.528], [6.526, 3.615, 8.56], [13.257, 11.84, 5.61], [5.254, 0.772, 2.495], [8.103, 8.672, 11.448], [13.02, 5.163, 11.73], [5.209, 13.79, 7.787]]}}, "run_times": ["melt and quench on a learned NEP in LAMMPS, and an anneal on PET-MAD-S 1.6, 6 runs (97 to 103 atoms): 868 to 1,138 s each on 4 vCPUs (AMD EPYC, Intel Xeon).", "r²SCAN+rVV10 relaxation in VASP, 6 runs (97 to 103 atoms): 619 to 1,258 s each on 16 vCPUs (AMD EPYC, Intel Xeon).", "r²SCAN response to a field in VASP, 4 runs (97 to 103 atoms): 1,837 to 5,223 s each on 16 vCPUs (AMD EPYC, Intel Xeon).", "r²SCAN+rVV10 force constants in VASP, 4 runs (97 to 103 atoms): 433 to 764 s each on 16 vCPUs (AMD EPYC, Intel Xeon).", "r²SCAN+rVV10 elastic constants in VASP, 6 runs (97 to 103 atoms): 693 to 2,705 s each on 16 vCPUs (AMD EPYC, Intel Xeon).", "HSE06 levels in VASP, 4 runs (97 to 103 atoms): 154 to 280 s each on 16 vCPUs (AMD EPYC, Intel Xeon).", "r²SCAN optical spectrum in VASP, 4 runs (97 to 103 atoms): 462 to 728 s each on 16 vCPUs (AMD EPYC, Intel Xeon)."]}